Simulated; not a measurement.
{"subject": "A step of wet etching: the Ge–O bond of GeH₂(GeH₃)–OH, attacked in water by F⁻, with 3 further water molecules", "context": "The cluster is a free molecule that stands for one site of germanium, with no lattice to hold it. The etchant is met in ammonium fluoride and buffered HF. Clusters and etchants are crossed systematically, so this needn't be a workable etch, and one step's rate isn't a film's etch rate.", "cluster_smiles": "[GeH3][GeH2:1][OH:2]", "etchant_smiles": "[F-:3]", "numbered_atoms": "1 is the centre, 2 leaves it, and 3 or an atom like it attacks. Protons on N, O, S and halogens are free to move, so the names are of the starting forms.", "total_charge": -1, "method": {"search": "A learned potential (OrbMol-v2), with a correction for the solvent that we fitted to DFT, searched at random for the complexes, intermediates and saddles, with protons passing directly or by way of the other molecules. It kept only paths on which the named etchant breaks the named bond, though a water may bind the centre too, and which leave the cluster's other bonds whole. So an attack by another of the molecules, on another bond or on a capping group may be faster. Most of that search ran on a quicker network that we taught to copy the potential, which then refined the lowest. All structures are closed shells, so no path by way of radicals, or of the solid's own electrons and holes, was searched.", "structures_and_vibrations": "B3LYP-D4 in PySCF, in a C-PCM continuum of water with SMD's radii (but at least 2 Å for metals), then converged the lowest candidates, followed each saddle downhill to both its ends by relaxations in short steps, and gave the vibrations, by differences of its forces. Its basis is def2-SVP on H to F, and def2-TZVP on heavier atoms without the main groups' f functions, with diffuse functions on N, chalcogens and halogens. Every structure, vibration and energy here is from DFT or beyond. ", "energies": "Final energies are single points by PySCF, in the def2-TZVPD basis with density fitting, in SMD's continuum of water at 25 °C, with SMD18's radii for Br and I and at least 2 Å for each metal. Elements past Kr have def2's scalar-relativistic core potentials, and there is no other relativity, no spin–orbit coupling and no counterpoise correction. The second continuum is C-PCM, with 1.2 times the van der Waals radii (1.32 Å for H, and at least 2.4 Å for metals) and no surface tensions. The values in a vacuum are on the same structures. There most ions with two or more negative charges don't bind their last electrons, which only the basis holds in. CCSD(T) is a composite estimate of its basis limit in a vacuum, with ωB97M-V's solvation energy added: Hartree–Fock in quadruple zeta, MP2's correlation extrapolated from triple and quadruple zeta (both by PySCF), and Psi4's DLPNO-CCSD(T) less its local MP2 in triple zeta, with its normal cut-offs, but for a tight one on pairs and looser ones on triples. The bases are jun-cc-pV(n+d)Z for H, B to F and Al to Cl, cc-pwCVnZ for the d block, and aug-cc-pwCVnZ less its highest diffuse shell for the heavier p block, with core potentials from Cu on. The d block's outer cores and the heavier p block's d shells are correlated, and other cores are frozen. On 14 small reactions of ours, the local approximation was 0.014 eV (0.6% of their mean size) from canonical CCSD(T) on average, and at most 0.04 eV (3%), and bound every complex a little too weakly.", "charges_and_bond_orders": "Charges, Wiberg's bond orders (both in intrinsic atomic orbitals) and frontier levels are ωB97M-V's in SMD. Atoms are numbered by their lines in that point's own structure, and angles are in degrees.", "free_energies": "A free energy adds to each method's energy the zero-point and thermal terms of a rigid rotor and harmonic oscillator, with Grimme's free-rotor entropy for soft modes, at 1 mol/L. Each state is the lowest arrangement that was found for it, with no symmetry number or entropy of conformers, so values are for one bond. Changes of conformer and of hydrogen bonds, the moves of protons away from an intermediate's centre or within the reactants' and products' complexes, and a metal's uptake of water are all taken to be fast.", "barriers_and_rates": "The barrier is the largest rise in free energy along the path, from the separate reactants, their complex, or any intermediate that is reached before that rise's top. B3LYP-D4, with estimated thermal terms, judges which minima off the path are so reached. But where such a minimum seemed deep enough to raise the barrier, and its way in lay within about 30 kJ/mol of that top, ωB97M-V at 25 °C settles it for all methods. Every method's barrier is along the path that is lowest by ωB97M-V, which needn't be its own lowest. Rates are Eyring's, with no tunnelling or recrossing. The continuum is that of pure water at 25 °C at every temperature, which is a rough stand-in for a hot or concentrated bath, and its own entropy is counted in the energy. Bringing molecules together costs a gas's entropy here, so a barrier from the separate reactants probably grows too fast with temperature, by roughly 15 kJ/mol in 100 K, and these rates give no reliable activation energy."}, "known_errors": "These calculations missed their check against measurements, in every method. On 31 measured rates of molecules in water, ωB97M-V's barriers are 13 kJ/mol (17%) off on average, which is over a hundredfold in rate. It orders 49 of 53 clearly different pairs of molecules' rates rightly, but its differences are about as far off as the measured ones are large. Against 19 etch rates of Si, Ge and their compounds, each taken as one site's barrier, it's 27 kJ/mol (30%) off, and orders only 16 of 21 clear pairs rightly, so it doesn't predict selectivities. Its 22 activation energies are 30 kJ/mol (51%) too low on average. No molecule tested an oxidation, fluoride's attack on Si, or any bond of Si or Ge but Si–O, and nothing tested HfO₂, ZrO₂, a low-k film or any III–V compound but AlN. In our own tests, three new searches in place of the one, with an earlier and less thorough way of following them up, moved 102 barriers by 4 kJ/mol (6%) on average, 13 of them by over 10, and by at most 26. Converging and vibrating the structures again in a triple-zeta basis on every atom moved 21 smaller cases' barriers by 1.2 kJ/mol (1.4%) on average, and by at most 4. The forces leave out the grid's response. Adding it, on a finer grid, moved 34 structures' free energies by 0.3 kJ/mol on average (0.4% of a typical barrier), and by at most 3.", "separate_reactants": {"about": "The zero of every level is the cluster alone at 1 mol/L, and the etchant together with its waters at 1 mol/L, each in the continuum.", "cluster": {"centre": "Ge2", "centre's_charge": 0.71, "centre's_neighbours": [{"atoms": "Ge2–O1", "group": "OH, which leaves", "length_ang": 1.837, "bond_order": 0.73, "charge": -0.9, "hydrogen_bonds_accepted": 0}, {"atoms": "Ge2–Ge3", "group": "GeH₃", "length_ang": 2.438, "bond_order": 0.96, "charge": 0.25, "angle_from_the_leaving_atom": 110}, {"atoms": "Ge2–H5", "group": "H", "length_ang": 1.545, "bond_order": 0.93, "charge": -0.11, "angle_from_the_leaving_atom": 107}, {"atoms": "Ge2–H6", "group": "H", "length_ang": 1.539, "bond_order": 0.95, "charge": -0.1, "angle_from_the_leaving_atom": 102}], "highest_filled_eV": -9.608, "lowest_empty_eV": 1.107}, "etchant_with_its_waters": {"molecules": "F⁻ + 3 H₂O", "highest_filled_eV": -11.043, "imaginary_modes_counted_as_real_per_cm": ["44i"]}}, "mechanism": "associative: the centre takes a new group, and the bond breaks afterwards", "lowest_path_found": [{"point": "the reactants' complex", "molecules": "Ge₂H₆O + F⁻ + 3 H₂O", "free_energy_at_25_C_kJ_per_mol": {"ωB97M-V": 28.9, "PBE0-D3(BJ)": 26.6, "r²SCAN-D4": 23.2, "LC-ωPBE-D3(BJ)": 31.3, "ωB97M-V in C-PCM": 27.4}, "energy_without_thermal_terms_by_ωB97M-V_kJ_per_mol": -38.5, "centre": "Ge2", "centre's_charge": 0.69, "centre's_neighbours": [{"atoms": "Ge2–O3", "group": "OH, which leaves", "length_ang": 1.826, "bond_order": 0.75, "charge": -0.89, "hydrogen_bonds_accepted": 1}, {"atoms": "Ge2–Ge1", "group": "GeH₃", "length_ang": 2.439, "bond_order": 0.96, "charge": 0.24, "angle_from_the_leaving_atom": 110}, {"atoms": "Ge2–H11", "group": "H", "length_ang": 1.541, "bond_order": 0.95, "charge": -0.1, "angle_from_the_leaving_atom": 103}, {"atoms": "Ge2–H12", "group": "H", "length_ang": 1.545, "bond_order": 0.93, "charge": -0.11, "angle_from_the_leaving_atom": 108}]}, {"point": "held point 1", "what": "No lower saddle was found for this part, in which Ge2–F4 forms. In its place this is the structure relaxed with Ge2–F4 held apart, from which DFT falls to the bonded side when it's let go.", "force_left_on_that_bond_eV_per_ang": 0.1, "free_energy_at_25_C_kJ_per_mol": {"ωB97M-V": 66.5, "PBE0-D3(BJ)": 68.1, "r²SCAN-D4": 66.0, "LC-ωPBE-D3(BJ)": 68.8, "ωB97M-V in C-PCM": 60.3}, "energy_without_thermal_terms_by_ωB97M-V_kJ_per_mol": 2.1, "centre": "Ge2", "centre's_charge": 0.68, "centre's_neighbours": [{"atoms": "Ge2–O3", "group": "OH, which leaves", "length_ang": 1.854, "bond_order": 0.69, "charge": -0.85, "hydrogen_bonds_accepted": 1}, {"atoms": "Ge2–Ge1", "group": "GeH₃", "length_ang": 2.435, "bond_order": 0.97, "charge": 0.26, "angle_from_the_leaving_atom": 108}, {"atoms": "Ge2–F4", "group": "F", "length_ang": 3.367, "bond_order": 0, "charge": -0.82, "hydrogen_bonds_accepted": 1, "angle_from_the_leaving_atom": 162}, {"atoms": "Ge2–H11", "group": "H", "length_ang": 1.534, "bond_order": 0.95, "charge": -0.09, "angle_from_the_leaving_atom": 100}, {"atoms": "Ge2–H12", "group": "H", "length_ang": 1.544, "bond_order": 0.94, "charge": -0.1, "angle_from_the_leaving_atom": 106}]}, {"point": "intermediate 1", "what": "an adduct", "molecules": "Ge₂H₆OF⁻ + 3 H₂O", "free_energy_at_25_C_kJ_per_mol": {"ωB97M-V": 45.3, "PBE0-D3(BJ)": 50.1, "r²SCAN-D4": 42.7, "LC-ωPBE-D3(BJ)": 52.4, "ωB97M-V in C-PCM": 34.9}, "energy_without_thermal_terms_by_ωB97M-V_kJ_per_mol": -23.0, "centre": "Ge2", "centre's_charge": 0.71, "centre's_neighbours": [{"atoms": "Ge2–O3", "group": "OH, which leaves", "length_ang": 1.951, "bond_order": 0.54, "charge": -0.91, "hydrogen_bonds_accepted": 1}, {"atoms": "Ge2–Ge1", "group": "GeH₃", "length_ang": 2.431, "bond_order": 0.96, "charge": 0.23, "angle_from_the_leaving_atom": 99}, {"atoms": "Ge2–F4", "group": "F", "length_ang": 2.185, "bond_order": 0.25, "charge": -0.71, "hydrogen_bonds_accepted": 1, "angle_from_the_leaving_atom": 175}, {"atoms": "Ge2–H11", "group": "H", "length_ang": 1.534, "bond_order": 0.93, "charge": -0.11, "angle_from_the_leaving_atom": 91}, {"atoms": "Ge2–H12", "group": "H", "length_ang": 1.54, "bond_order": 0.93, "charge": -0.11, "angle_from_the_leaving_atom": 98}]}, {"point": "held point 2", "what": "No lower saddle was found for this part, in which Ge2–O3 breaks. In its place this is the structure relaxed with Ge2–O3 held apart, from which DFT falls to the bonded side when it's let go.", "force_left_on_that_bond_eV_per_ang": 0.09, "free_energy_at_25_C_kJ_per_mol": {"ωB97M-V": 80.8, "PBE0-D3(BJ)": 79.9, "r²SCAN-D4": 76.2, "LC-ωPBE-D3(BJ)": 83.4, "ωB97M-V in C-PCM": 85.3}, "energy_without_thermal_terms_by_ωB97M-V_kJ_per_mol": 30.9, "note": "By ωB97M-V, with the thermal terms, it lies under a neighbouring minimum, and so is no barrier from that side.", "centre": "Ge2", "centre's_charge": 0.74, "centre's_neighbours": [{"atoms": "Ge2–O3", "group": "OH, which leaves", "length_ang": 3.457, "bond_order": 0.03, "charge": -0.93, "hydrogen_bonds_accepted": 3}, {"atoms": "Ge2–Ge1", "group": "GeH₃", "length_ang": 2.437, "bond_order": 0.97, "charge": 0.27, "angle_from_the_leaving_atom": 86}, {"atoms": "Ge2–F4", "group": "F", "length_ang": 1.826, "bond_order": 0.57, "charge": -0.62, "hydrogen_bonds_accepted": 0, "angle_from_the_leaving_atom": 169}, {"atoms": "Ge2–H11", "group": "H", "length_ang": 1.538, "bond_order": 0.94, "charge": -0.09, "angle_from_the_leaving_atom": 74}, {"atoms": "Ge2–H12", "group": "H", "length_ang": 1.538, "bond_order": 0.94, "charge": -0.09, "angle_from_the_leaving_atom": 71}], "other_imaginary_modes_counted_as_real_per_cm": ["15i"]}, {"point": "the products' complex", "molecules": "Ge₂H₅F + OH⁻ + 3 H₂O", "free_energy_at_25_C_kJ_per_mol": {"ωB97M-V": 83.5, "PBE0-D3(BJ)": 82.8, "r²SCAN-D4": 78.5, "LC-ωPBE-D3(BJ)": 89.4, "ωB97M-V in C-PCM": 93.5}, "energy_without_thermal_terms_by_ωB97M-V_kJ_per_mol": 25.6, "centre": "Ge2", "centre's_charge": 0.75, "centre's_neighbours": [{"atoms": "Ge2–O3", "group": "OH₂, which leaves", "length_ang": 4.005, "bond_order": 0, "charge": -0.9, "hydrogen_bonds_accepted": 0}, {"atoms": "Ge2–Ge1", "group": "GeH₃", "length_ang": 2.436, "bond_order": 0.97, "charge": 0.28}, {"atoms": "Ge2–F4", "group": "F", "length_ang": 1.837, "bond_order": 0.56, "charge": -0.58, "hydrogen_bonds_accepted": 2}, {"atoms": "Ge2–H11", "group": "H", "length_ang": 1.538, "bond_order": 0.95, "charge": -0.09}, {"atoms": "Ge2–H12", "group": "H", "length_ang": 1.538, "bond_order": 0.95, "charge": -0.09}], "imaginary_modes_counted_as_real_per_cm": ["10i"]}], "barrier": {"at_25_C_kJ_per_mol": {"ωB97M-V": 83.5, "PBE0-D3(BJ)": 82.8, "r²SCAN-D4": 78.5, "LC-ωPBE-D3(BJ)": 89.4, "ωB97M-V in C-PCM": 93.5}, "range_over_the_methods_kJ_per_mol": 15.0, "that_range_as_percent_of_ωB97M-V's_barrier": 18, "by_ωB97M-V_it_runs": "from the separate reactants to the products' complex", "its_parts_by_ωB97M-V_kJ_per_mol": {"energy_in_a_vacuum": 26.8, "the_continuum": -1.1, "zero_point_energy": 5.2, "thermal_enthalpy": -0.1, "minus_T_times_entropy": 52.8}, "the_same_rise_by_the_structures'_B3LYP-D4_kJ_per_mol": 82.2}, "rates": [{"celsius": 25, "barrier_by_ωB97M-V_kJ_per_mol": 83.5, "log10_of_the_rate_per_second_with_1_mol_per_L_of_etchant": {"ωB97M-V": -1.8, "PBE0-D3(BJ)": -1.7, "r²SCAN-D4": -1.0, "LC-ωPBE-D3(BJ)": -2.9, "ωB97M-V in C-PCM": -3.6}, "log10_of_the_dilute_rate_constant_from_the_separate_reactants_by_ωB97M-V_L_per_mol_s": -1.8}, {"celsius": 80, "barrier_by_ωB97M-V_kJ_per_mol": 93.3, "log10_of_the_rate_per_second_with_1_mol_per_L_of_etchant": {"ωB97M-V": -0.9, "PBE0-D3(BJ)": -0.8, "r²SCAN-D4": -0.2, "LC-ωPBE-D3(BJ)": -1.8, "ωB97M-V in C-PCM": -2.4}}], "another_path": {"mechanism": "associative: the centre takes a new group, and the bond breaks afterwards", "points": ["the reactants' complex", "held point 1", "intermediate 1", {"point": "saddle 1", "what": "Between the two ends of its descents, H19 moves from O7 to O3.", "unstable_mode_per_cm": "150i", "that_mode_mostly_changes": ["O7–H19", "O3–H19"], "free_energy_at_25_C_kJ_per_mol": {"ωB97M-V": 71.3, "PBE0-D3(BJ)": 68.7, "r²SCAN-D4": 62.8, "LC-ωPBE-D3(BJ)": 74.3, "ωB97M-V in C-PCM": 64.3}, "energy_without_thermal_terms_by_ωB97M-V_kJ_per_mol": 15.7, "note": "By ωB97M-V, with the thermal terms, it lies under a neighbouring minimum, and so is no barrier from that side.", "centre": "Ge2", "centre's_charge": 0.73, "centre's_neighbours": [{"atoms": "Ge2–O3", "group": "OH₂, which leaves", "length_ang": 2.242, "bond_order": 0.29, "charge": -0.8, "hydrogen_bonds_accepted": 0}, {"atoms": "Ge2–Ge1", "group": "GeH₃", "length_ang": 2.433, "bond_order": 0.97, "charge": 0.25, "angle_from_the_leaving_atom": 89}, {"atoms": "Ge2–F4", "group": "F", "length_ang": 1.921, "bond_order": 0.43, "charge": -0.69, "hydrogen_bonds_accepted": 0, "angle_from_the_leaving_atom": 175}, {"atoms": "Ge2–H11", "group": "H", "length_ang": 1.535, "bond_order": 0.93, "charge": -0.11, "angle_from_the_leaving_atom": 83}, {"atoms": "Ge2–H12", "group": "H", "length_ang": 1.536, "bond_order": 0.94, "charge": -0.11, "angle_from_the_leaving_atom": 85}], "other_changing_bonds": [{"atoms": "O3–H19", "length_ang": 1.108, "bond_order": 0.54}, {"atoms": "O7–H19", "length_ang": 1.346, "bond_order": 0.33}]}, {"point": "intermediate 2", "what": "an adduct", "molecules": "Ge₂H₇OF + OH⁻ + 2 H₂O", "free_energy_at_25_C_kJ_per_mol": {"ωB97M-V": 74.1, "PBE0-D3(BJ)": 72.3, "r²SCAN-D4": 67.0, "LC-ωPBE-D3(BJ)": 77.7, "ωB97M-V in C-PCM": 68.1}, "energy_without_thermal_terms_by_ωB97M-V_kJ_per_mol": 15.7, "centre": "Ge2", "centre's_charge": 0.73, "centre's_neighbours": [{"atoms": "Ge2–O3", "group": "OH₂, which leaves", "length_ang": 2.31, "bond_order": 0.26, "charge": -0.79, "hydrogen_bonds_accepted": 0}, {"atoms": "Ge2–Ge1", "group": "GeH₃", "length_ang": 2.432, "bond_order": 0.97, "charge": 0.25, "angle_from_the_leaving_atom": 88}, {"atoms": "Ge2–F4", "group": "F", "length_ang": 1.904, "bond_order": 0.45, "charge": -0.68, "hydrogen_bonds_accepted": 0, "angle_from_the_leaving_atom": 175}, {"atoms": "Ge2–H11", "group": "H", "length_ang": 1.534, "bond_order": 0.93, "charge": -0.11, "angle_from_the_leaving_atom": 82}, {"atoms": "Ge2–H12", "group": "H", "length_ang": 1.536, "bond_order": 0.94, "charge": -0.1, "angle_from_the_leaving_atom": 84}]}, {"point": "held point 3", "what": "No lower saddle was found for this part, in which Ge2–O3 breaks. In its place this is the structure relaxed with Ge2–O3 held apart, from which DFT falls to the bonded side when it's let go.", "force_left_on_that_bond_eV_per_ang": 0.09, "free_energy_at_25_C_kJ_per_mol": {"ωB97M-V": 87.8, "PBE0-D3(BJ)": 86.2, "r²SCAN-D4": 83.7, "LC-ωPBE-D3(BJ)": 90.5, "ωB97M-V in C-PCM": 95.1}, "energy_without_thermal_terms_by_ωB97M-V_kJ_per_mol": 29.3, "centre": "Ge2", "centre's_charge": 0.75, "centre's_neighbours": [{"atoms": "Ge2–O3", "group": "OH₂, which leaves", "length_ang": 3.457, "bond_order": 0.03, "charge": -0.88, "hydrogen_bonds_accepted": 0}, {"atoms": "Ge2–Ge1", "group": "GeH₃", "length_ang": 2.437, "bond_order": 0.97, "charge": 0.27, "angle_from_the_leaving_atom": 80}, {"atoms": "Ge2–F4", "group": "F", "length_ang": 1.823, "bond_order": 0.57, "charge": -0.62, "hydrogen_bonds_accepted": 0, "angle_from_the_leaving_atom": 175}, {"atoms": "Ge2–H11", "group": "H", "length_ang": 1.538, "bond_order": 0.94, "charge": -0.09, "angle_from_the_leaving_atom": 75}, {"atoms": "Ge2–H12", "group": "H", "length_ang": 1.539, "bond_order": 0.94, "charge": -0.09, "angle_from_the_leaving_atom": 76}]}, "the products' complex"], "barrier_at_25_C_kJ_per_mol": {"ωB97M-V": 87.8, "PBE0-D3(BJ)": 86.2, "r²SCAN-D4": 83.7, "LC-ωPBE-D3(BJ)": 90.5, "ωB97M-V in C-PCM": 95.1}}, "net_reaction": {"about": "That bond's reaction with the neutral reagent, between separate molecules in the continuum with no explicit water, each at 1 mol/L but for water, which is pure. Against eight measured equilibria, ωB97M-V's net reactions are 28 kJ/mol (109%) too favourable for the four in which HF replaces a borate's OH, and 6 (47%) off on average for the rest. Against the NBS tables (Wagman et al., J. Phys. Chem. Ref. Data 11, Suppl. 2, 1982), ωB97M-V in SMD hydrates a lone HF 14 kJ/mol (43%) too weakly, and a water 4 kJ/mol (16%) too strongly, which by itself makes the side with HF too high.", "smiles": "F + [OH][GeH2][GeH3] >> O + [F][GeH2][GeH3]", "free_energy_at_25_C_kJ_per_mol": {"ωB97M-V": -34.3, "PBE0-D3(BJ)": -31.3, "r²SCAN-D4": -33.8, "LC-ωPBE-D3(BJ)": -33.4, "CCSD(T)": -29.6, "ωB97M-V in C-PCM": -30.1}, "energy_without_thermal_terms_by_ωB97M-V_kJ_per_mol": -41.4}, "other_saddles_or_held_points": {"about": "These are the structures' own B3LYP-D4 energies, with no thermal terms, above the reactants' complex. None is on the paths above.", "list": [{"between": ["the reactants' complex", "the products' complex"], "is_a_saddle": true, "energy_kJ_per_mol": 87.0, "changing_bonds_ang": ["Ge–O 2.49", "Ge–F 1.84"]}]}, "starts_in_the_search": 10115, "doubts": ["Some of these results are doubtful; see the notes after them."], "series": ["Ge–OH, with H or GeH₃ on the centre, in which what changes is the number of GeH₃ groups on the centre", "GeH₂(GeH₃)–OH with each etchant"], "structures_ang": {"the separate cluster": ["O 1.021 1.671 0.957", "Ge -0.526 0.808 0.470", "Ge 0.019 -1.160 -0.861", "H 1.632 1.067 1.407", "H -1.287 0.465 1.771", "H -1.271 1.908 -0.305", "H 0.928 -2.103 -0.048", "H -1.270 -1.915 -1.242", "H 0.755 -0.741 -2.148"], "the reactants' complex": ["Ge 0.645 1.863 0.931", "Ge -1.405 1.548 -0.353", "O -1.838 -0.224 -0.417", "F 0.116 -1.596 -1.418", "O 1.165 -2.185 0.866", "O 1.501 0.225 -2.648", "O -1.295 -1.446 2.039", "H 0.441 1.429 2.395", "H 1.046 3.354 0.913", "H 1.801 1.041 0.329", "H -2.637 2.185 0.319", "H -1.278 2.051 -1.809", "H -1.102 -0.755 -0.843", "H 1.349 -3.135 0.872", "H 0.795 -1.995 -0.046", "H 1.741 0.860 -1.958", "H 0.973 -0.473 -2.167", "H -1.609 -0.982 1.229", "H -0.408 -1.766 1.766"], "held point 1": ["Ge -0.258 0.340 2.110", "Ge -0.636 -1.464 0.519", "O 0.958 -2.388 0.322", "F -3.010 0.917 0.343", "O -1.563 1.705 -1.509", "O 1.217 1.739 -1.421", "O 2.537 -0.745 -1.181", "H -1.417 0.414 3.123", "H 1.040 0.021 2.888", "H -0.089 1.702 1.421", "H -0.907 -1.066 -0.937", "H -1.674 -2.500 1.003", "H 1.356 -2.602 1.181", "H -1.844 2.610 -1.701", "H -2.164 1.389 -0.730", "H 0.236 1.649 -1.409", "H 1.583 0.833 -1.332", "H 2.622 -1.165 -2.050", "H 2.014 -1.388 -0.639"], "intermediate 1": ["Ge -0.101 0.402 1.922", "Ge -0.858 -1.267 0.324", "O 0.745 -2.378 0.271", "F -2.607 0.036 0.193", "O -1.725 1.881 -1.383", "O 1.048 1.579 -1.845", "O 2.476 -0.579 -0.700", "H -1.111 0.531 3.084", "H 1.271 0.028 2.531", "H 0.037 1.792 1.269", "H -0.793 -1.040 -1.191", "H -1.844 -2.343 0.818", "H 1.007 -2.657 1.162", "H -1.826 2.726 -0.920", "H -2.101 1.196 -0.758", "H 0.093 1.590 -1.613", "H 1.439 0.796 -1.399", "H 2.963 -0.993 -1.428", "H 1.887 -1.303 -0.338"], "held point 2": ["Ge -2.170 0.876 -1.037", "Ge -0.669 2.129 0.416", "O 1.304 -0.709 0.470", "F -1.444 3.778 0.531", "O -0.755 -1.601 1.799", "O 1.285 -0.095 -2.067", "O 2.747 -2.882 0.326", "H -1.931 -0.634 -0.884", "H -3.617 1.214 -0.633", "H -1.935 1.296 -2.499", "H -0.609 1.698 1.891", "H 0.723 2.472 -0.141", "H 1.772 -0.031 0.979", "H 0.037 -1.225 1.283", "H -1.531 -1.289 1.312", "H 0.867 0.774 -2.146", "H 1.282 -0.294 -1.069", "H 2.193 -2.032 0.411", "H 2.451 -3.445 1.056"], "the products' complex": ["Ge -1.424 0.345 1.487", "Ge -0.455 2.529 1.011", "O 2.332 -0.181 0.049", "F 0.787 2.247 -0.312", "O -0.245 0.513 -2.412", "O -0.487 -3.285 0.222", "O 0.766 -1.705 -1.423", "H -2.477 0.536 2.595", "H -2.093 -0.204 0.218", "H -0.324 -0.611 1.972", "H -1.382 3.564 0.350", "H 0.408 3.161 2.116", "H 1.903 0.688 -0.027", "H 0.136 -0.357 -2.062", "H 1.757 -0.788 -0.522", "H 0.081 1.180 -1.786", "H -0.571 -2.759 1.030", "H 0.008 -2.675 -0.429", "H 1.280 -2.198 -2.078"], "saddle 1": ["Ge -1.065 0.696 1.553", "Ge -2.054 -0.431 -0.363", "O -0.274 -1.793 -0.434", "F -3.611 0.690 -0.454", "O 2.841 0.162 1.451", "O 0.861 1.704 -2.025", "O 1.765 -0.500 -0.871", "H -2.137 1.495 2.325", "H -0.438 -0.337 2.511", "H 0.042 1.673 1.111", "H -1.624 -0.104 -1.799", "H -2.865 -1.719 -0.148", "H -0.149 -2.254 0.410", "H 2.124 0.631 1.903", "H 2.446 -0.098 0.561", "H -0.098 1.571 -2.058", "H 1.213 0.859 -1.605", "H 2.360 -1.009 -1.440", "H 0.665 -1.237 -0.628"], "intermediate 2": ["Ge -1.071 0.674 1.558", "Ge -2.100 -0.404 -0.364", "O -0.284 -1.829 -0.434", "F -3.635 0.720 -0.459", "O 2.845 0.207 1.432", "O 0.890 1.694 -1.998", "O 1.788 -0.505 -0.866", "H -2.127 1.481 2.344", "H -0.462 -0.386 2.496", "H 0.048 1.635 1.116", "H -1.636 -0.099 -1.795", "H -2.893 -1.703 -0.162", "H -0.158 -2.281 0.414", "H 2.151 0.749 1.836", "H 2.454 -0.074 0.543", "H -0.070 1.568 -2.026", "H 1.241 0.842 -1.582", "H 2.398 -0.995 -1.435", "H 0.621 -1.294 -0.617"], "held point 3": ["Ge -1.115 0.751 1.510", "Ge -2.337 -0.159 -0.392", "O 0.270 -2.421 -0.199", "F -3.756 0.965 -0.616", "O 2.801 0.227 1.349", "O 0.816 1.772 -1.974", "O 1.776 -0.432 -0.965", "H -0.221 -0.344 2.117", "H -0.254 1.945 1.069", "H -2.142 1.213 2.561", "H -1.656 -0.098 -1.769", "H -3.031 -1.513 -0.159", "H 0.026 -2.197 0.711", "H 2.042 0.208 1.950", "H 2.412 -0.033 0.445", "H -0.143 1.642 -1.998", "H 1.183 0.902 -1.593", "H 2.472 -0.781 -1.541", "H 0.858 -1.646 -0.503"]}, "notes_on_the_results": {"doubts": ["The highest point of the climb is the products' complex, and no saddle, so the barrier is only a rough one."]}, "run_times": ["search by a learned potential (OrbMol-v2) plus a model of solvation, 2 runs (10 to 19 atoms): 170 to 1,059 s each on 16 vCPUs (AMD EPYC, Intel Xeon).", "convergence of saddles, with the descents to their ends, by B3LYP-D4 in C-PCM water, in PySCF, 5 runs (19 atoms): 155 to 685 s each on 8 vCPUs (AMD EPYC).", "relaxation of the lowest candidates by B3LYP-D4 in C-PCM water, in PySCF, 5 runs (19 atoms): 31 to 253 s each on 8 vCPUs (AMD EPYC, Intel Xeon).", "vibrations by B3LYP-D4 in C-PCM water, in PySCF, 8 runs (19 atoms): 277 to 420 s each on 16 vCPUs (AMD EPYC, Intel Xeon).", "def2-TZVPD single points in PySCF, in four functionals in SMD water, and in ωB97M-V also in C-PCM and a vacuum, 14 runs (2 to 19 atoms): 11 to 437 s each on 4 vCPUs (AMD EPYC, Intel Xeon).", "search by a learned potential (OrbMol-v2) plus a model of solvation, 4 runs (2 to 9 atoms): 10 to 151 s each on 4 vCPUs (AMD EPYC).", "relaxation of the lowest candidates by B3LYP-D4 in C-PCM water, in PySCF, 5 runs (2 to 10 atoms): 12 to 149 s each on 4 vCPUs (AMD EPYC, Intel Xeon).", "vibrations by B3LYP-D4 in C-PCM water, in PySCF, 5 runs (2 to 10 atoms): 7 to 104 s each on 4 vCPUs (AMD EPYC, Intel Xeon)."]}